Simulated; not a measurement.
{"series": "HCOOH* → CHOH* + O*, on the clean faces of conductors", "what_changes": "the face", "about": "These values are gathered from the members' own records, and the series may have further members that aren't given here. A pair of members is compared in the methods that have both. The methods disagree on it if two put it in opposite orders, each by more than any stated margin, and it's otherwise too close to tell if one is within that margin. Signs are counted likewise. A percentage is null where the mean size is within the margin. Agreement between methods doesn't show that they're right.", "quantities": [{"quantity": "the reaction's energy, in eV", "methods_and_checks": ["Plane-wave PAW DFT. rev-vdW-DF2 made the structures and vibrations, from starts that learned potentials proposed, and r²SCAN+rVV10, optB88-vdW and RPBE are single points on those structures. optB88-vdW is close kin to rev-vdW-DF2, so their agreement shows little, and RPBE has no dispersion, so it binds large fragments too weakly. A star marks what is adsorbed. Each fragment is alone in its cell on a clean face, where a film that grows is crowded and rough. Energies are electronic, with no zero-point energy unless they say so. Against 9 binding energies of H, O and small molecules on Ru, Rh and Ir, derived from measurements, the mean absolute error was 0.33 eV (29% of the mean size) in rev-vdW-DF2, 0.49 (43%) in r²SCAN+rVV10, 0.33 (29%) in optB88-vdW and 0.29 (25%) in RPBE. In rev-vdW-DF2, all of them were too strong. RPBE's error is mostly that of NH₃ and two alkanes, which it binds too weakly or not at all. In rev-vdW-DF2, 7 differences between them of over 0.2 eV (0.61 on average) were 25% off, and 100% had the right sign. So rev-vdW-DF2 missed our pass mark (0.2 eV and 25%, with differences under 50% off and 85% right in sign). Trends between faces are barely tested. No measured case had a halogen, a precursor or a large ligand, or was on Mo or a compound."], "members": [{"member": "Co(0001)", "rev-vdW-DF2": -0.18, "r²SCAN+rVV10": -0.03, "optB88-vdW": -0.09, "RPBE": 0.3}, {"member": "Cu(111)", "rev-vdW-DF2": 1.61, "r²SCAN+rVV10": 1.42, "optB88-vdW": 1.63, "RPBE": 1.96}, {"member": "Ir(100)", "rev-vdW-DF2": -0.16, "r²SCAN+rVV10": -0.23, "optB88-vdW": -0.13, "RPBE": 0.09}, {"member": "Ir(111)", "rev-vdW-DF2": 0.15, "r²SCAN+rVV10": 0.1, "optB88-vdW": 0.16, "RPBE": 0.32}, {"member": "Ir(211)", "rev-vdW-DF2": -0.6, "r²SCAN+rVV10": -0.67, "optB88-vdW": -0.57, "RPBE": -0.49}, {"member": "Mo(110)", "rev-vdW-DF2": -1.13, "r²SCAN+rVV10": -1.21, "optB88-vdW": -1.1, "RPBE": -1.12}, {"member": "Mo(111)", "rev-vdW-DF2": -0.54, "r²SCAN+rVV10": -0.53, "optB88-vdW": -0.49, "RPBE": -0.29}, {"member": "Mo(321)", "rev-vdW-DF2": -1.11, "r²SCAN+rVV10": -1.12, "optB88-vdW": -1.1, "RPBE": -0.76}, {"member": "Ni(111)", "rev-vdW-DF2": 0.06, "r²SCAN+rVV10": 0.02, "optB88-vdW": 0.16, "RPBE": 0.46}, {"member": "Pt(111)", "rev-vdW-DF2": 0.72, "r²SCAN+rVV10": 0.54, "optB88-vdW": 0.78, "RPBE": 1.07}, {"member": "Rh(100)", "rev-vdW-DF2": -0.01, "r²SCAN+rVV10": -0.15, "optB88-vdW": 0.04, "RPBE": 0.35}, {"member": "Rh(111)", "rev-vdW-DF2": 0.19, "r²SCAN+rVV10": 0.12, "optB88-vdW": 0.23, "RPBE": 0.47}, {"member": "Rh(211)", "rev-vdW-DF2": -0.13, "r²SCAN+rVV10": -0.15, "optB88-vdW": -0.1, "RPBE": 0.02}, {"member": "Ru(0001)", "rev-vdW-DF2": -0.61, "r²SCAN+rVV10": -0.76, "optB88-vdW": -0.56, "RPBE": -0.15}, {"member": "Ru(10-11)", "rev-vdW-DF2": -0.71, "r²SCAN+rVV10": -0.72, "optB88-vdW": -0.67, "RPBE": -0.75}, {"member": "Ru(10-15)", "rev-vdW-DF2": -0.59, "r²SCAN+rVV10": -0.57, "optB88-vdW": -0.59, "RPBE": -0.57}, {"member": "W(110)", "rev-vdW-DF2": -1.23, "r²SCAN+rVV10": -1.36, "optB88-vdW": -1.18, "RPBE": -1.22}], "agreement": {"margin": 0.05, "all methods but RPBE": {"on_each_member's_sign": {"agree": 14, "disagree": 0, "too_close_to_tell": 3}, "on_each_pair's_order": {"agree": 121, "disagree": 1, "too_close_to_tell": 14}}, "all methods": {"on_each_member's_sign": {"agree": 12, "disagree": 3, "too_close_to_tell": 2}, "on_each_pair's_order": {"agree": 116, "disagree": 7, "too_close_to_tell": 13}}, "r²SCAN+rVV10 against rev-vdW-DF2": {"on_each_member's_sign": {"agree": 14, "disagree": 0, "too_close_to_tell": 3}, "on_each_pair's_order": {"agree": 122, "disagree": 1, "too_close_to_tell": 13}, "mean_difference": -0.0606, "mean_absolute_difference_as_percent_of_the_mean_size": 14.3, "mean_absolute_difference_in_changes_between_members_as_percent_of_their_mean_size": 12.1}, "optB88-vdW against rev-vdW-DF2": {"on_each_member's_sign": {"agree": 16, "disagree": 0, "too_close_to_tell": 1}, "on_each_pair's_order": {"agree": 126, "disagree": 0, "too_close_to_tell": 10}, "mean_difference": 0.0406, "mean_absolute_difference_as_percent_of_the_mean_size": 7.1, "mean_absolute_difference_in_changes_between_members_as_percent_of_their_mean_size": 3.7}, "RPBE against rev-vdW-DF2": {"on_each_member's_sign": {"agree": 13, "disagree": 2, "too_close_to_tell": 2}, "on_each_pair's_order": {"agree": 120, "disagree": 2, "too_close_to_tell": 14}, "mean_difference": 0.233, "mean_absolute_difference_as_percent_of_the_mean_size": 41.5, "mean_absolute_difference_in_changes_between_members_as_percent_of_their_mean_size": 24.9}}}, {"quantity": "the barrier, as the rise from the reactants to the highest of them, the top and the products, in eV", "methods_and_checks": ["Plane-wave PAW DFT. rev-vdW-DF2 made the structures and vibrations, from starts that learned potentials proposed, and r²SCAN+rVV10, optB88-vdW and RPBE are single points on those structures. optB88-vdW is close kin to rev-vdW-DF2, so their agreement shows little, and RPBE has no dispersion, so it binds large fragments too weakly. A star marks what is adsorbed. Each fragment is alone in its cell on a clean face, where a film that grows is crowded and rough. Energies are electronic, with no zero-point energy unless they say so. Against 15 barriers of small molecules on Ru, Rh, Ir and NiAl, derived from measurements (three are those of functionals that match molecular beams, one of them RPBE), the mean absolute error was 0.41 eV (46% of the mean size) in rev-vdW-DF2, 0.50 (55%) in r²SCAN+rVV10, 0.35 (39%) in optB88-vdW and 0.16 (18%) in RPBE. On average rev-vdW-DF2 put the 7 from the gas 0.56 eV (77%) too low, the 5 splittings on the surface 0.29 eV (31%) too low and the 3 recombinations 0.28 eV (22%) too high. In rev-vdW-DF2, 29 differences between them of over 0.2 eV (0.87 on average) were 58% off, and 86% had the right sign. So rev-vdW-DF2 missed our pass mark (0.2 eV and 25%, with differences under 50% off and 85% right in sign). RPBE met it. Trends between faces are barely tested. No measured case had a halogen, a precursor or a large ligand, or was on Mo or a silicide."], "members": [{"member": "Co(0001)", "rev-vdW-DF2": 0.74, "r²SCAN+rVV10": 0.75, "optB88-vdW": 0.76, "RPBE": 1.11}, {"member": "Cu(111)", "rev-vdW-DF2": 1.87, "r²SCAN+rVV10": 1.74, "optB88-vdW": 1.86, "RPBE": 2.22}, {"member": "Ir(100)", "rev-vdW-DF2": 0.58, "r²SCAN+rVV10": 0.55, "optB88-vdW": 0.59, "RPBE": 0.85}, {"member": "Ir(111)", "rev-vdW-DF2": 0.9, "r²SCAN+rVV10": 0.94, "optB88-vdW": 0.92, "RPBE": 1.16}, {"member": "Ir(211)", "rev-vdW-DF2": 0.64, "r²SCAN+rVV10": 0.68, "optB88-vdW": 0.65, "RPBE": 0.87}, {"member": "Mo(110)", "rev-vdW-DF2": 0.38, "r²SCAN+rVV10": 0.4, "optB88-vdW": 0.36, "RPBE": 0.39}, {"member": "Mo(111)", "rev-vdW-DF2": 0.69, "r²SCAN+rVV10": 0.77, "optB88-vdW": 0.69, "RPBE": 0.68}, {"member": "Mo(321)", "rev-vdW-DF2": 0.4, "r²SCAN+rVV10": 0.44, "optB88-vdW": 0.39, "RPBE": 0.89}, {"member": "Ni(111)", "rev-vdW-DF2": 1.05, "r²SCAN+rVV10": 1.02, "optB88-vdW": 1.08, "RPBE": 1.4}, {"member": "Pt(111)", "rev-vdW-DF2": 1.47, "r²SCAN+rVV10": 1.43, "optB88-vdW": 1.52, "RPBE": 1.78}, {"member": "Rh(100)", "rev-vdW-DF2": 0.85, "r²SCAN+rVV10": 0.82, "optB88-vdW": 0.87, "RPBE": 1.16}, {"member": "Rh(111)", "rev-vdW-DF2": 1.03, "r²SCAN+rVV10": 1.04, "optB88-vdW": 1.04, "RPBE": 1.3}, {"member": "Rh(211)", "rev-vdW-DF2": 0.9, "r²SCAN+rVV10": 0.94, "optB88-vdW": 0.9, "RPBE": 1.15}, {"member": "Ru(0001)", "rev-vdW-DF2": 0.59, "r²SCAN+rVV10": 0.55, "optB88-vdW": 0.63, "RPBE": 0.9}, {"member": "Ru(10-11)", "rev-vdW-DF2": 0.57, "r²SCAN+rVV10": 0.64, "optB88-vdW": 0.56, "RPBE": 0.46}, {"member": "Ru(10-15)", "rev-vdW-DF2": 0.75, "r²SCAN+rVV10": 0.86, "optB88-vdW": 0.74, "RPBE": 0.87}, {"member": "W(110)", "rev-vdW-DF2": 0.35, "r²SCAN+rVV10": 0.35, "optB88-vdW": 0.34, "RPBE": 0.35}], "agreement": {"margin": 0.05, "all methods but RPBE": {"on_each_member's_sign": {"agree": 17, "disagree": 0}, "on_each_pair's_order": {"agree": 118, "disagree": 1, "too_close_to_tell": 17}}, "all methods": {"on_each_member's_sign": {"agree": 17, "disagree": 0}, "on_each_pair's_order": {"agree": 103, "disagree": 8, "too_close_to_tell": 25}}, "r²SCAN+rVV10 against rev-vdW-DF2": {"on_each_member's_sign": {"agree": 17, "disagree": 0}, "on_each_pair's_order": {"agree": 119, "disagree": 0, "too_close_to_tell": 17}, "mean_difference": 0.00941, "mean_absolute_difference_as_percent_of_the_mean_size": 5.5, "mean_absolute_difference_in_changes_between_members_as_percent_of_their_mean_size": 15.2}, "optB88-vdW against rev-vdW-DF2": {"on_each_member's_sign": {"agree": 17, "disagree": 0}, "on_each_pair's_order": {"agree": 121, "disagree": 0, "too_close_to_tell": 15}, "mean_difference": 0.00824, "mean_absolute_difference_as_percent_of_the_mean_size": 2.0, "mean_absolute_difference_in_changes_between_members_as_percent_of_their_mean_size": 5.4}, "RPBE against rev-vdW-DF2": {"on_each_member's_sign": {"agree": 17, "disagree": 0}, "on_each_pair's_order": {"agree": 107, "disagree": 4, "too_close_to_tell": 25}, "mean_difference": 0.222, "mean_absolute_difference_as_percent_of_the_mean_size": 29.2, "mean_absolute_difference_in_changes_between_members_as_percent_of_their_mean_size": 43.2}}}]}